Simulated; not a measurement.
{"formula": "Zr3N4", "space_group": "I-43d", "property": "relaxed structure and ground state", "method": {"name": "BEEF-vdW", "program": "VASP 6.6.1", "in_general": "The crystal is relaxed with density functional theory in VASP, a plane-wave PAW code, using BEEF-vdW, a nonlocal van der Waals functional that was trained on molecules, solids and surfaces, with spin. DFT starts from a learned potential's guess (PET-MAD or PET-OMat) where that lies near the starting structure, and from the starting structure too where the guess goes far. A few collinear magnetic orders are tried wherever a moment survives, and the relaxation keeps the starting symmetry unless such an order lowers it. All this is at 0 K, for perfectly ordered crystals, without zero-point energy, spin–orbit coupling or a Hubbard U. VASP gives the energies, forces and stresses, and our own optimiser moves the atoms and the cell, with the stress corrected for the finite cutoff."}, "values": {"volume_Å3_per_atom": 11.25, "density_g_per_cm3": 6.95, "formation_energy_eV_per_atom": -1.44, "band_gap_eV": 0.75, "least_direct_gap_eV": 0.75, "magnetic_order": "none"}, "structure": {"cell": {"a": 6.804}, "sites": [["Zr", "12a", 0.375, 0, 0.25], ["N", "16c", 0.0651, 0.0651, 0.0651]], "relaxed_in": "BEEF-vdW", "starting_structure": "a measured one from the Crystallography Open Database", "before_relaxation": {"space_group": "I-43d", "cell": {"a": 6.74}, "sites": [["Zr", "12a", 0.375, 0, 0.25], ["N", "16c", 0.063, 0.063, 0.063]]}}, "measured": ["Measured at an unlisted temperature: a = 6.740 Å (Zerr et al., Nature Materials, 2003; COD 1533301). That crystal was made under high pressure. The relaxed volume is 2.9% larger. In the measured cell, the relaxed fractional coordinates put every atom within 0.03 Å of its measured place."], "notes_on_the_results": {"notes": ["Relaxed Zr₃N₄: space group I-43d, 14 atoms in the primitive cell, 11.25 Å³ per atom, 6.95 g/cm³", "Neighbours: Zr has 8 N (4 at 2.23 and 4 at 2.50 Å) and 8 Zr at 3.18 Å. N has 6 Zr (3 at 2.23 and 3 at 2.50 Å).", "Formation energy: −1.440 eV per atom, from hcp Zr (space group P6_3/mmc) and N₂ molecules.", "Magnetism: no moments survive from a start with parallel spins.", "Band gap (BEEF-vdW): 0.75 eV, direct, at Γ."]}, "run_times": {"this_calculation": ["VASP, BEEF-vdW single point, 3 runs (14 atoms): from 30 s (3×3×3 k-mesh, spin-polarised, light settings) to 46 s (6×6×6 k-mesh) on 16 vCPUs, summing to 1.9 min.", "The learned potential PET-OMat, finite-difference Hessian to precondition DFT's relaxation (14 atoms): 20 s on 4 vCPUs (AMD EPYC).", "VASP, BEEF-vdW relaxation (14 atoms, 4×4×4 k-mesh, 4 steps): 1.8 min on 16 vCPUs (Intel Xeon).", "VASP, BEEF-vdW single point with band energies (14 atoms, 5×5×5 k-mesh, bands at 49 k-points): 82 s on 16 vCPUs (Intel Xeon).", "Together these used 82 vCPU-minutes."]}}